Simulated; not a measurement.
{"material": "amorphous SiO₂/largely crystalline HfO₂ with an oxide layer of 50% Ag and 50% Sr, at 10.9×10¹⁴ cations/cm²", "family": "thinner and thicker dipole layers between amorphous silica and largely crystalline hafnia", "design": {"dopant": "Ag", "codopant": "Sr", "share": 50, "cations": 12}, "added_cations_1e14_per_cm2": {"Ag": 5.44, "Sr": 5.44}, "method": "Learned potentials made this structure. NEP89 quenched the two films, and PET-MAD relaxed them, and then, with every mass set to 25 u, melted the middle of the stack at 5000 K, held it at 3200 K for 4.5 ps, cooled it to 1400 K in 9 ps and then to 100 K, and relaxed it. r²SCAN at 500 eV (PAW, Γ point, dipole correction) then relaxed it for up to 12 steps, towards 0.12 eV/Å. Atoms tagged 0 stayed where the potentials put them, and those tagged 2 moved as one body. The undoped stacks' and crystalline oxides' values were calculated beforehand in the DFT code, with the same PAW files. A threshold shift is the vacuum step of a blank, which is the same stack with a layer of HfO₂, less this stack's. The blank's layer has as many cations as this one. What HSE06 adds to the blank is taken from a blank with eight. No cell was tested for whether bonds still join the silica to the hafnia.", "check_against_measurements": "At this dose the method failed its check. With La, Al and Y, mean shifts from the blank were 0.37 V off, where predicting no shift gives 0.29, though the three came out in the measured order. From the stack with no layer, which wasn't the check's zero, they were 0.20 V off. The measured values were interpolated or scaled from other doses, and the other elements and quantities are unchecked at this one. No measured shift was compared for Ag. Measured with Sr alone, in other stacks: the most negative of five caps of unknown dose (Kirsch et al., Applied Physics Letters, 2008), whose shifts were 0.25 to 0.6 V in size (Sivasubramani et al., VLSI Symposium 2007).", "limits": "There is no silicon channel, gate metal or fixed charge, and the layer was put at the interface by hand. The potentials have no explicit long-range electrostatics. PET-MAD's energies favour large dipoles more than r²SCAN's do, so it probably exaggerates differences between layers. The slab's free faces can set its gap. The melt's height is fixed by an assumed volume for each oxide, which the added thickness mostly repeats.", "note": "This is one small glass. Its step scatters from glass to glass by 0.6 to 1.2 V, depending on the layer, so only the mean of many is a prediction. A state's shares are as the DFT code divides it among the atoms, and another division would give other shares.", "zero_of_the_shifts": "The blank only adds HfO₂ to HfO₂, which should shift nothing, yet its vacuum step lies 0.41 ± 0.05 V from that of the stack with no layer, for an unknown cause. So the zero of these shifts is unsure by about that much, and those from the blank were mostly more negative than the measured ones.", "threshold_shift_of_all_cells_V": {"mean": -1.502, "standard_error": 0.084, "cells": 121, "mean_from_the_stack_with_no_layer": -1.075}, "r2SCAN": {"vacuum_step_hafnia_less_silica_eV": 0.904, "slab_gap_eV": 1.537, "highest_filled_state_shares": {"O": 0.41, "Si": 0.01, "Hf": 0.01, "Ag": 0.56, "Sr": 0.01}, "lowest_empty_state_shares": {"O": 0.4, "Si": 0.05, "Hf": 0.0, "Ag": 0.51, "Sr": 0.05}, "threshold_shift_V": -2.714, "largest_force_left_eV_per_angstrom": 0.108, "dopants": {"Ag": {"effective_coordination_number": 2.68, "oxygen_bond_angstrom": 2.256, "share_of_its_oxygens_on_Si": 0.93, "share_of_its_oxygens_on_Hf": 0.14}, "Sr": {"effective_coordination_number": 5.0, "oxygen_bond_angstrom": 2.531, "share_of_its_oxygens_on_Si": 0.7, "share_of_its_oxygens_on_Hf": 0.63}}, "Si_O_Si_bridges": 35, "oxygens_on_one_Si": 26, "O_O_bonds": 0}, "structure_from_the_learned_potentials": {"cell_angstrom": [10.5, 10.5, 30.0], "elements": "O Si Si Si O O O Si O O O Si Si O Si O Si Si Si O Si O O Si O O O Si Si O O O O O Si O O Si O O Si O O O O Si O O Si O O O O Si O Si O O O Si Si O O Si O O O O O O O O Hf O O Hf O O O O Hf O O Hf Hf O Hf O O O Hf O Hf O O O O O Hf O Hf O O O Hf O O Hf O O Hf Hf O O Hf O O O O Hf Hf O O O O Hf O Hf O O Hf O O O Hf O O O Hf O Hf O O Hf Ag O Sr O Ag Ag O Sr Ag O Sr O O O Sr O Sr Ag O Ag Sr", "tags": "111000111110010001101110010110011100010110000011001010110000011100100001212122111212211222111112212121112212111121222211221111222212112222221121111111111111111111111", "positions_angstrom": [[7.068, 1.872, 21.154], [3.062, 5.169, 17.228], [6.449, 7.339, 9.183], [1.159, 3.825, 5.971], [6.919, 7.622, 5.987], [6.469, 1.469, 6.208], [10.355, 4.264, 9.978], [9.188, 0.136, 11.58], [10.02, 5.581, 13.321], [7.668, 0.177, 11.06], [7.014, 6.296, 10.224], [8.874, 3.632, 6.297], [10.361, 4.846, 8.472], [6.468, 6.905, 16.0], [3.841, 4.795, 5.775], [1.033, 4.197, 7.558], [7.846, 0.888, 6.886], [7.12, 1.198, 9.91], [4.733, 9.878, 9.876], [4.77, 3.497, 5.376], [7.383, 1.053, 17.854], [10.05, 0.691, 10.295], [2.524, 7.373, 10.897], [8.081, 8.376, 6.871], [1.217, 0.791, 8.208], [2.161, 9.492, 16.144], [1.856, 8.238, 7.389], [8.565, 5.9, 14.033], [0.651, 10.383, 9.442], [8.982, 2.022, 6.59], [10.392, 9.069, 8.84], [3.021, 0.895, 14.411], [1.641, 5.131, 16.48], [6.132, 1.914, 17.255], [2.26, 1.358, 7.105], [3.602, 4.779, 7.374], [3.718, 9.927, 8.598], [8.736, 8.909, 13.683], [2.317, 4.683, 5.183], [7.36, 2.679, 10.463], [5.181, 7.345, 16.866], [7.567, 8.204, 8.43], [1.594, 2.268, 5.956], [10.159, 4.002, 5.345], [4.715, 6.122, 5.453], [6.066, 3.047, 6.259], [5.507, 8.466, 9.829], [5.538, 0.766, 9.816], [0.318, 7.854, 7.864], [0.245, 6.421, 8.638], [1.666, 9.868, 10.584], [8.157, 9.908, 6.33], [4.03, 9.716, 11.337], [4.162, 3.597, 8.316], [9.381, 9.092, 12.096], [2.175, 0.594, 15.75], [7.372, 3.883, 5.735], [3.384, 2.216, 7.918], [7.768, 0.681, 8.471], [3.17, 9.232, 7.222], [5.41, 7.195, 6.463], [4.055, 4.006, 9.864], [4.097, 3.927, 16.955], [2.606, 8.867, 11.519], [5.585, 6.609, 7.978], [2.811, 0.039, 6.329], [3.14, 1.035, 17.011], [9.612, 7.793, 6.743], [8.996, 4.578, 7.619], [4.389, 8.449, 6.531], [5.712, 3.369, 7.831], [0.669, 1.196, 15.749], [4.237, 0.057, 24.389], [8.242, 2.074, 18.834], [5.71, 0.058, 23.004], [2.633, 0.122, 20.704], [2.945, 8.814, 24.761], [8.23, 7.056, 22.809], [7.474, 4.861, 13.395], [5.891, 7.056, 18.318], [7.922, 6.628, 17.508], [8.233, 3.557, 22.811], [6.704, 8.839, 21.204], [4.237, 3.558, 24.391], [6.821, 5.31, 23.295], [1.682, 1.732, 21.22], [0.073, 8.749, 19.08], [5.704, 7.058, 23.002], [0.138, 1.807, 24.812], [0.138, 8.809, 24.814], [9.272, 0.82, 15.02], [9.499, 10.145, 20.052], [7.675, 0.032, 20.604], [6.859, 10.357, 18.803], [1.798, 5.256, 21.192], [2.984, 0.058, 22.803], [5.385, 8.806, 24.817], [4.086, 8.342, 19.801], [9.489, 3.557, 24.392], [8.372, 0.504, 16.722], [1.571, 5.312, 23.29], [1.747, 8.843, 21.151], [9.581, 7.899, 17.553], [1.923, 7.976, 18.397], [1.574, 1.809, 23.288], [0.453, 7.061, 22.999], [7.693, 10.096, 14.007], [6.824, 1.808, 23.297], [5.209, 3.402, 19.73], [4.766, 8.903, 16.708], [3.227, 9.536, 17.976], [5.825, 7.205, 20.324], [5.709, 3.558, 23.004], [6.954, 5.424, 21.11], [1.574, 8.81, 23.287], [0.458, 0.059, 22.998], [0.136, 5.309, 24.814], [5.383, 5.309, 24.817], [9.242, 4.343, 20.248], [3.385, 4.133, 20.604], [9.487, 7.058, 24.391], [8.235, 0.052, 22.811], [8.034, 7.148, 19.582], [2.937, 5.499, 18.834], [4.052, 0.479, 19.332], [4.273, 2.302, 18.192], [2.982, 3.56, 22.807], [9.492, 0.055, 24.39], [8.196, 5.31, 24.765], [8.198, 1.81, 24.766], [2.5, 7.034, 20.271], [2.942, 5.314, 24.761], [8.856, 2.737, 14.879], [7.514, 4.762, 18.102], [6.823, 8.808, 23.294], [2.978, 7.067, 22.805], [0.457, 3.56, 22.999], [2.946, 1.811, 24.76], [4.234, 7.06, 24.39], [5.386, 1.808, 24.817], [9.07, 6.173, 20.918], [0.191, 7.079, 20.17], [8.196, 8.807, 24.767], [7.319, 3.636, 19.917], [0.112, 3.802, 15.758], [2.639, 2.969, 19.167], [4.573, 9.646, 14.196], [8.771, 5.821, 15.665], [3.24, 6.489, 9.068], [1.961, 4.207, 10.308], [8.112, 7.424, 13.61], [6.854, 3.894, 15.869], [0.987, 6.47, 12.104], [2.392, 8.8, 13.092], [0.844, 7.437, 15.845], [9.653, 1.107, 12.789], [1.479, 10.396, 18.994], [9.973, 9.198, 14.666], [6.054, 4.46, 11.258], [4.334, 5.939, 20.825], [0.224, 2.288, 19.363], [1.326, 0.464, 13.054], [3.836, 6.496, 16.555], [8.992, 7.134, 10.924], [9.306, 3.443, 12.223]]}, "structure_after_r2SCAN": {"cell_angstrom": [10.5, 10.5, 30.0], "elements": "O Si Si Si O O O Si O O O Si Si O Si O Si Si Si O Si O O Si O O O Si Si O O O O O Si O O Si O O Si O O O O Si O O Si O O O O Si O Si O O O Si Si O O Si O O O O O O O O Hf O O Hf O O O O Hf O O Hf Hf O Hf O O O Hf O Hf O O O O O Hf O Hf O O O Hf O O Hf O O Hf Hf O O Hf O O O O Hf Hf O O O O Hf O Hf O O Hf O O O Hf O O O Hf O Hf O O Hf Ag O Sr O Ag Ag O Sr Ag O Sr O O O Sr O Sr Ag O Ag Sr", "tags": "111000111110010001101110010110011100010110000011001010110000011100100001212122111212211222111112212121112212111121222211221111222212112222221121111111111111111111111", "positions_angstrom": [[6.912, 1.971, 20.898], [2.973, 5.221, 16.986], [6.439, 7.353, 9.19], [1.159, 3.825, 5.971], [6.919, 7.622, 5.987], [6.469, 1.469, 6.208], [10.354, 4.244, 9.961], [9.141, 0.136, 11.488], [9.906, 5.636, 13.098], [7.605, 0.232, 11.037], [6.95, 6.295, 10.237], [8.874, 3.632, 6.297], [10.361, 4.846, 8.472], [6.37, 6.918, 15.777], [3.841, 4.795, 5.775], [1.033, 4.197, 7.558], [7.846, 0.888, 6.886], [7.082, 1.24, 9.877], [4.728, 9.903, 9.872], [4.77, 3.497, 5.376], [7.273, 1.157, 17.642], [9.966, 0.715, 10.189], [2.485, 7.453, 10.781], [8.081, 8.376, 6.871], [1.217, 0.791, 8.208], [2.229, 9.55, 15.85], [1.856, 8.238, 7.389], [8.49, 5.955, 13.897], [0.611, 10.404, 9.421], [8.982, 2.022, 6.59], [10.392, 9.069, 8.84], [3.02, 1.021, 14.199], [1.562, 5.158, 16.215], [6.025, 1.985, 16.999], [2.26, 1.358, 7.105], [3.602, 4.779, 7.374], [3.718, 9.927, 8.598], [8.7, 8.932, 13.538], [2.317, 4.683, 5.183], [7.315, 2.729, 10.398], [5.091, 7.355, 16.657], [7.567, 8.204, 8.43], [1.594, 2.268, 5.956], [10.159, 4.002, 5.345], [4.715, 6.122, 5.453], [6.066, 3.047, 6.259], [5.518, 8.502, 9.825], [5.502, 0.805, 9.775], [0.318, 7.854, 7.864], [0.245, 6.421, 8.638], [1.624, 9.96, 10.591], [8.157, 9.908, 6.33], [3.991, 9.749, 11.31], [4.162, 3.597, 8.316], [9.338, 9.086, 11.95], [2.168, 0.66, 15.536], [7.372, 3.883, 5.735], [3.384, 2.216, 7.918], [7.768, 0.681, 8.471], [3.17, 9.232, 7.222], [5.41, 7.195, 6.463], [4.035, 4.01, 9.856], [4.015, 3.989, 16.724], [2.556, 8.915, 11.478], [5.585, 6.609, 7.978], [2.811, 0.039, 6.329], [3.108, 1.099, 16.797], [9.612, 7.793, 6.743], [8.996, 4.578, 7.619], [4.389, 8.449, 6.531], [5.712, 3.369, 7.831], [0.647, 1.204, 15.531], [4.059, 0.178, 24.126], [8.109, 2.201, 18.604], [5.531, 0.18, 22.741], [2.437, 0.264, 20.448], [2.766, 8.936, 24.498], [8.052, 7.178, 22.546], [7.392, 4.904, 13.292], [5.771, 7.034, 18.104], [7.826, 6.702, 17.324], [8.055, 3.679, 22.548], [6.533, 8.953, 20.947], [4.059, 3.679, 24.128], [6.643, 5.432, 23.032], [1.476, 1.859, 20.962], [-0.047, 8.878, 18.861], [5.526, 7.18, 22.738], [-0.04, 1.928, 24.549], [-0.04, 8.93, 24.551], [9.237, 0.838, 14.869], [9.358, 10.248, 19.819], [7.537, 0.124, 20.374], [6.724, 10.462, 18.57], [1.648, 5.357, 20.92], [2.806, 0.18, 22.54], [5.207, 8.928, 24.554], [3.957, 8.408, 19.496], [9.311, 3.679, 24.129], [8.305, 0.601, 16.546], [1.393, 5.433, 23.027], [1.583, 8.958, 20.862], [9.47, 7.998, 17.342], [1.787, 8.074, 18.13], [1.396, 1.931, 23.025], [0.275, 7.182, 22.736], [7.689, 10.148, 13.841], [6.646, 1.929, 23.034], [5.103, 3.524, 19.498], [4.718, 8.924, 16.555], [3.164, 9.591, 17.791], [5.692, 7.29, 20.099], [5.531, 3.68, 22.741], [6.815, 5.532, 20.862], [1.395, 8.932, 23.024], [0.28, 0.181, 22.735], [-0.042, 5.43, 24.551], [5.204, 5.43, 24.554], [9.13, 4.47, 20.032], [3.256, 4.237, 20.386], [9.309, 7.18, 24.128], [8.057, 0.173, 22.548], [7.896, 7.264, 19.372], [2.816, 5.582, 18.576], [3.932, 0.58, 19.157], [4.189, 2.385, 18.003], [2.804, 3.682, 22.544], [9.314, 0.177, 24.127], [8.018, 5.432, 24.502], [8.02, 1.932, 24.503], [2.349, 7.122, 20.008], [2.764, 5.435, 24.498], [8.812, 2.756, 14.638], [7.447, 4.845, 17.894], [6.645, 8.93, 23.031], [2.8, 7.189, 22.542], [0.279, 3.682, 22.736], [2.768, 1.932, 24.497], [4.056, 7.181, 24.126], [5.208, 1.929, 24.554], [8.954, 6.294, 20.7], [0.05, 7.178, 19.907], [8.018, 8.929, 24.504], [7.202, 3.736, 19.758], [0.039, 3.845, 15.531], [2.544, 3.048, 18.939], [4.422, 9.582, 14.162], [8.731, 5.874, 15.503], [3.276, 6.448, 9.093], [1.945, 4.148, 10.381], [8.029, 7.47, 13.461], [6.792, 3.948, 15.713], [0.999, 6.527, 12.058], [2.315, 8.779, 13.03], [0.816, 7.521, 15.729], [9.683, 1.103, 12.662], [1.365, 10.498, 18.705], [9.936, 9.214, 14.513], [5.976, 4.465, 11.315], [4.182, 6.039, 20.595], [0.093, 2.499, 19.106], [1.4, 0.842, 12.793], [3.728, 6.552, 16.293], [8.991, 6.951, 10.952], [9.21, 3.437, 12.158]]}, "run_times": ["melt and quench of 2 cells with the learned potential PET-MAD, 64 runs (165 atoms): 2,866 to 7,043 s each on 4 vCPUs (AMD EPYC, Intel Xeon).", "r²SCAN relaxation, 124 runs (165 atoms): 115 to 1,288 s each on 16 vCPUs (AMD EPYC, Intel Xeon).", "HSE06 single point, 4 runs (165 atoms): 513 to 999 s each on 16 vCPUs (AMD EPYC, Intel Xeon)."]}